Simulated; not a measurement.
{"series": "CCCHCO* → CHCO* + C2*, on the clean faces of conductors", "what_changes": "the face", "about": "These values are gathered from the members' own records, and the series may have further members that aren't given here. A pair of members is compared in the methods that have both. The methods disagree on it if two put it in opposite orders, each by more than any stated margin, and it's otherwise too close to tell if one is within that margin. Signs are counted likewise. A percentage is null where the mean size is within the margin. Agreement between methods doesn't show that they're right.", "quantities": [{"quantity": "the reaction's energy, in eV", "methods_and_checks": ["Plane-wave PAW DFT. rev-vdW-DF2 made the structures and vibrations, from starts that learned potentials proposed, and r²SCAN+rVV10, optB88-vdW and RPBE are single points on those structures. optB88-vdW is close kin to rev-vdW-DF2, so their agreement shows little, and RPBE has no dispersion, so it binds large fragments too weakly. A star marks what is adsorbed. Each fragment is alone in its cell on a clean face, where a film that grows is crowded and rough. Energies are electronic, with no zero-point energy unless they say so. Against 9 binding energies of H, O and small molecules on Ru, Rh and Ir, derived from measurements, the mean absolute error was 0.33 eV (29% of the mean size) in rev-vdW-DF2, 0.49 (43%) in r²SCAN+rVV10, 0.33 (29%) in optB88-vdW and 0.29 (25%) in RPBE. In rev-vdW-DF2, all of them were too strong. RPBE's error is mostly that of NH₃ and two alkanes, which it binds too weakly or not at all. In rev-vdW-DF2, 7 differences between them of over 0.2 eV (0.61 on average) were 25% off, and 100% had the right sign. So rev-vdW-DF2 missed our pass mark (0.2 eV and 25%, with differences under 50% off and 85% right in sign). Trends between faces are barely tested. No measured case had a halogen, a precursor or a large ligand, or was on Mo or a compound."], "members": [{"member": "Mo(110)", "rev-vdW-DF2": -0.62, "r²SCAN+rVV10": -0.71, "optB88-vdW": -0.63, "RPBE": -0.71}, {"member": "W(110)", "rev-vdW-DF2": -0.9, "r²SCAN+rVV10": -1.12, "optB88-vdW": -0.86, "RPBE": -0.96}], "agreement": {"margin": 0.05, "all methods but RPBE": {"on_each_member's_sign": {"agree": 2, "disagree": 0}, "on_each_pair's_order": {"agree": 1, "disagree": 0}}, "all methods": {"on_each_member's_sign": {"agree": 2, "disagree": 0}, "on_each_pair's_order": {"agree": 1, "disagree": 0}}, "r²SCAN+rVV10 against rev-vdW-DF2": {"on_each_member's_sign": {"agree": 2, "disagree": 0}, "on_each_pair's_order": {"agree": 1, "disagree": 0}, "mean_difference": -0.155, "mean_absolute_difference_as_percent_of_the_mean_size": 20.4, "mean_absolute_difference_in_changes_between_members_as_percent_of_their_mean_size": 46.4}, "optB88-vdW against rev-vdW-DF2": {"on_each_member's_sign": {"agree": 2, "disagree": 0}, "on_each_pair's_order": {"agree": 1, "disagree": 0}, "mean_difference": 0.015, "mean_absolute_difference_as_percent_of_the_mean_size": 3.3, "mean_absolute_difference_in_changes_between_members_as_percent_of_their_mean_size": 17.9}, "RPBE against rev-vdW-DF2": {"on_each_member's_sign": {"agree": 2, "disagree": 0}, "on_each_pair's_order": {"agree": 1, "disagree": 0}, "mean_difference": -0.075, "mean_absolute_difference_as_percent_of_the_mean_size": 9.9, "mean_absolute_difference_in_changes_between_members_as_percent_of_their_mean_size": 10.7}}}, {"quantity": "the barrier, as the rise from the reactants to the highest of them, the top and the products, in eV", "methods_and_checks": ["Plane-wave PAW DFT. rev-vdW-DF2 made the structures and vibrations, from starts that learned potentials proposed, and r²SCAN+rVV10, optB88-vdW and RPBE are single points on those structures. optB88-vdW is close kin to rev-vdW-DF2, so their agreement shows little, and RPBE has no dispersion, so it binds large fragments too weakly. A star marks what is adsorbed. Each fragment is alone in its cell on a clean face, where a film that grows is crowded and rough. Energies are electronic, with no zero-point energy unless they say so. Against 15 barriers of small molecules on Ru, Rh, Ir and NiAl, derived from measurements (three are those of functionals that match molecular beams, one of them RPBE), the mean absolute error was 0.41 eV (46% of the mean size) in rev-vdW-DF2, 0.50 (55%) in r²SCAN+rVV10, 0.35 (39%) in optB88-vdW and 0.16 (18%) in RPBE. On average rev-vdW-DF2 put the 7 from the gas 0.56 eV (77%) too low, the 5 splittings on the surface 0.29 eV (31%) too low and the 3 recombinations 0.28 eV (22%) too high. In rev-vdW-DF2, 29 differences between them of over 0.2 eV (0.87 on average) were 58% off, and 86% had the right sign. So rev-vdW-DF2 missed our pass mark (0.2 eV and 25%, with differences under 50% off and 85% right in sign). RPBE met it. Trends between faces are barely tested. No measured case had a halogen, a precursor or a large ligand, or was on Mo or a silicide."], "members": [{"member": "Mo(110)", "rev-vdW-DF2": 0.77, "r²SCAN+rVV10": 0.8, "optB88-vdW": 0.81, "RPBE": 0.75}, {"member": "W(110)", "rev-vdW-DF2": 0.76, "r²SCAN+rVV10": 0.74, "optB88-vdW": 0.82, "RPBE": 0.79}], "agreement": {"margin": 0.05, "all methods but RPBE": {"on_each_member's_sign": {"agree": 2, "disagree": 0}, "on_each_pair's_order": {"agree": 0, "disagree": 0, "too_close_to_tell": 1}}, "all methods": {"on_each_member's_sign": {"agree": 2, "disagree": 0}, "on_each_pair's_order": {"agree": 0, "disagree": 0, "too_close_to_tell": 1}}, "r²SCAN+rVV10 against rev-vdW-DF2": {"on_each_member's_sign": {"agree": 2, "disagree": 0}, "on_each_pair's_order": {"agree": 0, "disagree": 0, "too_close_to_tell": 1}, "mean_difference": 0.005, "mean_absolute_difference_as_percent_of_the_mean_size": 3.3, "mean_absolute_difference_in_changes_between_members_as_percent_of_their_mean_size": null}, "optB88-vdW against rev-vdW-DF2": {"on_each_member's_sign": {"agree": 2, "disagree": 0}, "on_each_pair's_order": {"agree": 0, "disagree": 0, "too_close_to_tell": 1}, "mean_difference": 0.05, "mean_absolute_difference_as_percent_of_the_mean_size": 6.5, "mean_absolute_difference_in_changes_between_members_as_percent_of_their_mean_size": null}, "RPBE against rev-vdW-DF2": {"on_each_member's_sign": {"agree": 2, "disagree": 0}, "on_each_pair's_order": {"agree": 0, "disagree": 0, "too_close_to_tell": 1}, "mean_difference": 0.005, "mean_absolute_difference_as_percent_of_the_mean_size": 3.3, "mean_absolute_difference_in_changes_between_members_as_percent_of_their_mean_size": null}}}]}